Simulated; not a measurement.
{"formula": "Sc6BiAs2P3", "space_group": "C2/m", "property": "optical response and colour of a metal", "method": {"name": "r²SCAN", "program": "dft", "known_error": "In our tests on 21 metals, its reflectance near 633 nm missed the measured one by 4 percentage points in the median, but by 19 to 28 in copper, TiN and AuAl₂, and in an earlier test by 38 in VN."}, "notes": ["The spectrum is that of independent particles, without local fields or spin–orbit coupling. The free electrons' damping isn't calculated, but taken as 0.1 eV. The transitions between bands are smeared by 0.1 eV, and their lifetimes, which would smooth peaks and dips, are left out.", "A reflectance is a flat surface's at normal incidence, and the colour is that of its mirror reflection in daylight. They and ε are means over polarisations. The film is free-standing and has that mean ε, and the sunlight is AM1.5G. The sphere is far smaller than the wavelength, and a value for a range is a mean over photon energy.", "The lowest plasmon is taken as the first energy at which ε₁ rises through zero with an ε₂ under 2, or under 5 if that zero is sharp. The strongest peak of energy loss can lie far higher. Over 8 eV ε₁ often grazes zero, so the plasmon can be many eV wide, and another zero could have counted. Its energy hasn't been tested against measurement."], "values": {"unscreened_plasma_energy_of_free_electrons_eV": 2.5, "least_unscreened_plasma_energy_over_polarisations_eV": 2.38, "polarisation_of_plasmon_and_onset": "in the direction in which the crystal conducts best", "lowest_plasmon_eV": 17.07, "interband_onset_eV": null, "reflectance_percent": {"450 nm": 41, "550 nm": 40, "633 nm": 41, "650 nm": 41}, "permittivity_at_633_nm": {"ε1": 8.2, "ε2": 13}, "interband_ε2": {"0.5 eV": 8.7, "0.75 eV": 6.5, "1 eV": 11, "1.25 eV": 14, "1.5 eV": 14, "2 eV": 13, "3 eV": 14, "5 eV": 8.3}, "colour_CIELAB": {"L*": 69, "a*": 2, "b*": -1, "C*": 2}, "sunlight_absorbed_by_an_opaque_piece_percent": 58, "daylight_through_a_10_nm_film_percent": 33, "width_of_hyperbolic_range_eV": 0.0, "absorption_of_a_small_sphere_in_water_um2_per_um3": {"400 to 700 nm": 12, "700 to 1350 nm": 5.0}, "mean_interband_ε2_from_800_to_2500_nm": 11}, "structure": {"cell": {"a": 16.929, "b": 3.854, "c": 7.806, "beta": 103.59}, "sites": [["Sc", "4i", 0.167, 0, 0.5874], ["Sc", "4i", 0.1764, 0, 0.0847], ["Sc", "4i", 0.4987, 0, 0.2742], ["Bi", "2a", 0, 0, 0], ["As", "4i", 0.3329, 0, 0.6657], ["P", "2c", 0, 0, 0.5], ["P", "4i", 0.3346, 0, 0.1683]], "relaxed_in": "r²SCAN", "starting_structure": "a calculated one from the Alexandria database"}, "ground_state": {"method": "r²SCAN", "program": "dft", "energy_above_hull_meV_per_atom": 41, "magnetic_order": "none"}, "notes_on_the_results": {"notes": ["The free electrons' plasma energy is 2.50 eV (2.6 nearly perpendicular to the bc plane, 2.5 along b and 2.4 at 5° from c). The plasmon is given for light polarised in the direction in which the crystal conducts best. That polarisation's ε₁ first rises through zero at 0.61 eV, but with an ε₂ of 6.0 that is too damped to count as a plasmon. The lowest zero that is sharp, or has little loss, is the plasmon at 17.07 eV.", "Up to 8 eV, the mean ε₂ of the transitions between bands has a local peak of 15 at 3.1 eV. For light polarised in the direction in which the crystal conducts best, the ε₂ of the transitions between bands is already over 1 at 0.3 eV, the lowest energy that is looked at, so no onset is given. A clear window, in which it stays under 1 just above the plasmon, is looked for only where the plasmon lies under 5 eV.", "At 633 nm, depending on the polarisation, the reflectance runs from 38 to 44%, a contrast of 6 points.", "Between 0.5 and 5 eV, a small sphere of it in water absorbs with its most prominent peak at 0.59 eV, where its cross-section for each volume is 7.1 μm² per μm³ and ε is −1.1 + 5.8i for the polarisation that absorbs most. By 5 eV that cross-section has risen further, to 60. The sphere's plasmon needs ε₁ near −3.5 and a small ε₂.", "From 4.29 eV to 4.51 eV, ε₁ is negative for one polarisation and positive for another, and that is the widest of several such stretches. But to count as hyperbolic it has to be larger in size than ε₂ in both, and no such range is 0.05 eV wide. Within that stretch it comes nearest at 4.42 eV, where ε is −0.39 + 10i along b and 0.48 + 11i at 38° from c."]}, "run_times": {"this_property": ["r²SCAN single point with independent-particle optics (12 atoms, 288 k-points, 144-point k-mesh for the optics, 165 bands, k·p interpolation between the k-points): 1.8 min on 16 vCPUs (Intel Xeon)."]}}